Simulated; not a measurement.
{"subject": "Segregation of H as an interstitial to the coincidence interface of RuAl(110) with Si-terminated 3C-SiC(111)", "series": ["Guests as interstitials at the coincidence interface of RuAl(110) with Si-terminated 3C-SiC(111), in which the guest changes", "H as an interstitial at the interfaces of RuAl (CsCl type), in which the other material or the faces that meet changes"], "method": "Plane-wave PAW r²SCAN, at a cutoff of 510 eV, with no spin–orbit coupling, zero-point energy or entropy. The periodic cell has 316 sites and one guest for every 1.64 nm² of the interface, 12.3 Å from its images. Its size is fixed, and its second interface, whose atoms are held, is 12.6 Å away across the RuAl. The learned potential PET-MAD proposed forms at the interface from 66 starts. r²SCAN relaxed 9 of those forms, mostly the likeliest to be lowest. The perfect crystal, in a cell of 128 sites, was searched likewise. Throughout, the perfect crystal included, the guest is an added atom. It may prefer another sort of site, which isn't compared here. A guest beside a vacancy wasn't tried, and a large one may lie lower there. Nor was it tried on the sites of the SiC or inside that, where it may lie lower. Relaxations ran to 0.015 eV/Å, looser than the program's default, on 3 k-points with a Gaussian smearing of 0.25 eV. Each energy is a single point on 15 k-points, at a smearing of 0.15 eV, with a search for lower electronic states, extrapolated to no smearing. In those the program solves a few k-points and interpolates to the rest, which isn't its default, and the search's trials take a coarser mesh. The other cells' meshes are about as dense. The other methods are such single points on r²SCAN's lowest structures, scaled to their own volume of RuAl: PBEsol (480 eV, lengths × 0.9975) and RPBE (480 eV, lengths × 1.0131). Neighbours are an element's atoms up to 1.25 times as far as its nearest. A segregation energy is a form's energy less that of the guest's lowest form in the perfect crystal, so a negative one means that the interface binds it. Whether the guest would dissolve or precipitate isn't tested.", "known_errors": "In our tests on 6 cases at interfaces, twice the area moved the lowest segregation energy by 0.04 eV on average (8% of the mean size, and at most 0.11 eV), and the change in the work of separation by 0.07 eV on average (8% of the mean size, and at most 0.18 eV). Harder searches on other potentials found a form over 0.05 eV lower, in the bulk or at the interface, in none of 20 random cases, and on the faces in 4 of 20. None of those tests had a compound wire or SiO2. An added guest in a conducting compound has many forms. ", "lab_check": "Too few measurements could be compared to pass or fail our segregation energies at interfaces. Against the only one, a loosely measured enthalpy at Al's interface with Al₂O₃, r²SCAN bound the guest too weakly, by 57% of the measured size.", "clean_interface": {"method": "r²SCAN", "surface_cells_of_wire_and_partner": [13, 20], "angle_between_their_shortest_lattice_vectors_deg": 16.1, "wire_strain_percent": 0, "partner_principal_strains_percent": [0.8, -1.3], "wire_thickness_A": 12.6, "partner_thickness_A": 10.4, "wire_atoms_in_a_full_layer": 26, "wire_atoms_added_at_the_interface": 0, "wires_outer_layers": [{"atoms": 26, "spacing_from_the_partners_first_layer_A": 2.27}], "pairs_across_the_interface": {"Al-C": {"shortest_A": 3.01}, "Al-Si": {"shortest_A": 2.57, "within_2.78_A": {"pairs_per_nm2": 5.5, "mean_A": 2.66}}, "Ru-C": {"shortest_A": 2.39, "within_2.66_A": {"pairs_per_nm2": 2.4, "mean_A": 2.45}}, "Ru-Si": {"shortest_A": 2.36, "within_3.08_A": {"pairs_per_nm2": 14.7, "mean_A": 2.55}}}, "work_of_separation_J_m2": 3.78, "work_of_parting_one_layer_within_the_wire_J_m2": 4.19, "found_by": "learned potentials' searches over translations and the number of the wire's formula units, with the lowest forms relaxed in r²SCAN. The orientation and termination were chosen, and the interface was kept sharp."}, "in_the_perfect_crystal": [{"form": "interstitial", "r²SCAN": {"nearest_site_of_the_clean_cell_A": 1.62, "guest_to_neighbours_A": {"Ru": [1.67, 1.67], "Al": [1.84, 1.84]}, "guest_Voronoi_volume_A3": 7.5, "largest_move_of_the_host_A": 0.12, "guest_Bader_charge_e": -0.55}}], "at_the_interface": [{"form": "interstitial, 0.4 Å from the plane", "such_places_per_nm2": 0.61, "r²SCAN": {"nearest_site_of_the_clean_cell_A": 1.66, "guest_to_neighbours_A": {"Ru": [1.72, 1.78], "Al": [1.92], "Si": [2.22, 2.29, 2.69]}, "guest_Voronoi_volume_A3": 8.9, "largest_move_of_the_host_A": 0.07, "guest_Bader_charge_e": -0.39, "segregation_energy_eV": -0.71}}, {"form": "interstitial, 0.5 Å from the plane", "such_places_per_nm2": 0.61, "r²SCAN": {"nearest_site_of_the_clean_cell_A": 1.67, "guest_to_neighbours_A": {"Ru": [1.73, 1.73], "Al": [1.92], "Si": [2.02]}, "guest_Voronoi_volume_A3": 8.7, "largest_move_of_the_host_A": 0.14, "guest_Bader_charge_e": -0.38, "segregation_energy_eV": -0.62}}, {"form": "interstitial, 0.4 Å from the plane", "such_places_per_nm2": 0.61, "r²SCAN": {"nearest_site_of_the_clean_cell_A": 1.66, "guest_to_neighbours_A": {"Ru": [1.72, 1.75], "Si": [1.95], "Al": [2.01]}, "guest_Voronoi_volume_A3": 8.7, "largest_move_of_the_host_A": 0.13, "guest_Bader_charge_e": -0.38, "segregation_energy_eV": -0.58}}, {"form": "interstitial, 0.4 Å from the plane", "such_places_per_nm2": 0.61, "r²SCAN": {"nearest_site_of_the_clean_cell_A": 1.68, "guest_to_neighbours_A": {"Ru": [1.7, 1.82], "Al": [1.9], "Si": [2.19, 2.22]}, "guest_Voronoi_volume_A3": 8.8, "largest_move_of_the_host_A": 0.08, "guest_Bader_charge_e": -0.43, "segregation_energy_eV": -0.51}}, {"form": "interstitial, 0.4 Å from the plane", "such_places_per_nm2": 0.61, "r²SCAN": {"nearest_site_of_the_clean_cell_A": 1.69, "guest_to_neighbours_A": {"Ru": [1.71, 1.72], "Al": [1.94], "Si": [2.18, 2.25], "C": [2.33]}, "guest_Voronoi_volume_A3": 8.3, "largest_move_of_the_host_A": 0.08, "guest_Bader_charge_e": -0.35, "segregation_energy_eV": -0.45}}, {"form": "interstitial, 0.2 Å from the plane", "such_places_per_nm2": 0.61, "r²SCAN": {"nearest_site_of_the_clean_cell_A": 1.58, "guest_to_neighbours_A": {"Ru": [1.63], "Si": [1.95, 2.39], "Al": [2.03, 2.04]}, "guest_Voronoi_volume_A3": 9.1, "largest_move_of_the_host_A": 0.18, "guest_Bader_charge_e": -0.47, "segregation_energy_eV": -0.45}}], "lowest_form": {"segregation_energy_eV": {"r²SCAN": -0.71, "PBEsol": -0.71, "RPBE": -0.67}, "agreement": "The methods agree on the sign. In r²SCAN, PBEsol and RPBE the interface binds the guest. They span 0.04 eV, or 6% of the largest."}, "cohesion": {"method": "The cell is parted between its two materials by 13 Å of vacuum, with a dipole correction, and relaxed. The change in the work of separation is the guest's energy on the faces less that in its lowest form at the interface (Rice and Wang's measure), so a positive one strengthens it and a negative one embrittles it. This is ideal brittle parting, with no plasticity, and it matters only as far as the guest gathers there. r²SCAN relaxed 3 of the potential's forms on the faces. The two materials stay joined at the cell's second interface.", "lab_check": "This sort missed its lab check, of the sign of a guest's effect on adhesion. With the guest in the lowest form that counted on either face, r²SCAN (in some cases r²SCAN+rVV10) had the right sign in 12 of 13 cases where it lowers a measured adhesion, and in 6 of 11 where it raises one (3 of 11 before we found values on oxides' faces unsound, and stopped counting them). With the guest kept on the wire's face those were 9 of 13 and 9 of 11. Most of the measurements are loose, and a bare face can be far more reactive than a real one.", "doubts": ["Some of these results are doubtful; see the notes after them."], "with_the_guest_on_the_face_of_the_wire": {"form": "added, 0.9 Å beyond the outermost plane of the face of RuAl", "r²SCAN": {"guest_to_neighbours_A": {"Ru": [1.8, 1.8], "Al": [2.02]}, "largest_move_of_the_host_A": 0.06, "guest_Bader_charge_e": -0.41, "change_in_work_function_eV": -0.01, "segregation_energy_eV": -1.11}, "change_in_work_of_separation_eV_per_guest": {"r²SCAN": -0.39, "PBEsol": -0.37, "RPBE": -0.37}, "at_this_coverage": {"r²SCAN": {"J_m2": -0.04, "percent_of_the_clean_work": -1.0}}, "agreement": "The methods agree on the sign. In r²SCAN, PBEsol and RPBE it lowers the work of this parting, which isn't the easiest. They span 0.02 eV, or 5% of the largest."}, "with_the_guest_on_the_face_of_the_other_material": {"form": "added, 1.5 Å beyond the outermost plane of the face of SiC", "r²SCAN": {"guest_to_neighbours_A": {"Si": [1.49]}, "largest_move_of_the_host_A": 0.02, "guest_Bader_charge_e": -0.71, "change_in_work_function_eV": -0.02, "segregation_energy_eV": -1.88}, "change_in_work_of_separation_eV_per_guest": {"r²SCAN": -1.16, "PBEsol": -1.05, "RPBE": -1.22}, "at_this_coverage": {"r²SCAN": {"J_m2": -0.11, "percent_of_the_clean_work": -3.0}}, "agreement": "The methods agree on the sign. In r²SCAN, PBEsol and RPBE it lowers the work of separation of the interface. They span 0.17 eV, or 14% of the largest."}, "notes_on_the_results": {"doubts": ["In r²SCAN, PBEsol and RPBE, on the faces, the cell without the guest is magnetic, and the guest can change its moments."]}}, "structure": {"about": "The lowest form at the interface, relaxed in r²SCAN, in Å, from the guest outwards. The interface is normal to z.", "cell": [[-8.948, 8.436, 0.0], [-5.965, -12.655, 0.0], [-0.541, -0.177, 22.971]], "atoms": "H 0.00 0.00 0.00; Ru -1.42 0.54 -0.81; Ru 1.51 0.48 -0.80; Al -0.03 -1.67 -0.96; Si -1.59 0.08 1.55; Si 1.43 0.94 1.52; C -0.31 1.34 2.19; Si 0.69 -2.05 1.60; Al 0.17 2.63 -0.91; C -1.05 -1.64 2.18; Al 0.06 0.51 -2.95; C 1.92 -0.78 2.21; Al -2.86 -1.51 -0.91; Al 2.95 -1.62 -0.94; Si -0.86 3.07 1.56; Ru -1.43 -1.61 -2.97; Ru 1.54 -1.64 -2.91; Ru 1.39 -3.70 -0.27; Si -2.28 -2.92 1.48; Al 3.02 2.48 -0.82; C -3.27 0.43 2.32; Al -2.94 2.69 -0.86; Ru -1.58 -3.71 -0.73; C 2.64 2.21 2.21; Si 3.62 -1.19 1.56; Al -2.94 0.54 -2.89; Ru -1.42 2.64 -2.89; Al 3.07 0.46 -2.87; Ru 1.59 2.60 -2.94; Si -0.32 1.32 4.08; Ru -4.33 0.54 -0.64; C 1.19 -3.77 2.12; Si -1.06 -1.65 4.07; Ru 4.56 0.29 -0.24; Si 1.91 -0.80 4.09; Si -3.85 2.01 1.54; Al 0.05 -3.74 -2.84; Si 2.12 3.92 1.53; C 0.19 -0.39 4.70; C -2.61 3.33 2.22; Si -4.53 -0.70 1.52; C 0.41 4.24 2.29; Ru -1.31 4.67 -0.56; Si 4.35 1.82 1.61; Ru 1.73 4.68 -0.76; C -4.04 -2.47 2.10; Ru -1.43 0.52 -5.00; Si -0.12 -4.99 1.56; Ru 1.58 0.50 -4.99; Al 0.08 -1.59 -5.05; Si -3.29 0.44 4.14; C 4.89 0.07 2.12; Si 2.65 2.18 4.09; Si 2.97 -4.24 1.52; C -1.84 -4.61 2.20; C -2.04 1.70 4.74; C 0.93 2.56 4.75; C 4.19 -2.92 2.04; Ru -4.38 -1.60 -2.93; Al 0.09 4.73 -2.86; Al 3.05 -3.70 -2.80; Al -2.89 -3.72 -2.94; Ru 4.56 -1.60 -2.82; C -2.80 -1.27 4.72; Al 0.07 2.62 -5.02; Si 1.19 -3.78 4.07; C 3.16 0.47 4.70; Ru 4.45 -3.63 -0.45; Ru -4.35 -3.71 -0.75; C -0.55 -3.35 4.68; C 2.44 -2.52 4.65; Si -2.57 3.37 4.09; Ru -4.42 2.69 -2.85; Si 0.42 4.25 4.13; Ru 4.53 2.57 -2.85; Si -2.93 5.00 1.44; Al 0.03 -5.91 -0.90; Si -0.14 5.84 1.52; Al -2.91 -1.60 -5.05; Al -5.78 -1.52 -0.91; Al 3.06 -1.60 -4.99; Al -2.89 4.74 -2.78; Si -4.05 -2.50 4.03; Al -2.91 2.63 -4.99; Al 3.03 4.72 -2.98; Si 4.87 0.04 4.07; Ru -1.40 -3.71 -4.99; Ru 1.56 -3.71 -4.95; Si -1.82 -4.61 4.09; Al 3.07 2.61 -5.02; Si 4.17 -2.95 4.01; Al -5.86 0.52 -2.81; Ru 4.47 4.70 -0.75; C 3.41 5.11 2.25; Al 5.98 2.64 -0.84; Al -2.94 -5.82 -0.99; Si 0.18 -0.40 6.59; Ru 1.57 -5.79 -2.84; Al 3.04 -5.85 -0.81; Si -5.26 -3.79 1.46; Ru -4.41 0.52 -4.96; Al 6.05 0.50 -2.75; C -6.28 -0.40 2.22; Ru -1.41 -5.84 -2.93; Ru 4.57 0.50 -4.94; C -1.33 4.66 4.71; C 5.65 3.02 2.20; Si -3.10 -5.90 1.58; Al 0.11 6.86 -0.89; C -5.04 0.86 4.72; C -1.85 6.35 2.20; Ru -1.43 4.74 -4.95; C 3.92 3.40 4.73; C 0.40 -6.69 2.19; Ru 1.55 4.72 -5.01; Si -2.05 1.71 6.61; Al 0.09 0.52 -7.11; C 3.38 -5.92 2.18; Si 0.93 2.56 6.62; C -3.56 -4.19 4.68; Si -2.80 -1.26 6.61; C 5.38 -1.66 4.66; Si 3.16 0.45 6.59; C -1.54 0.01 7.22; Si 3.41 5.10 4.12; C 1.67 -5.46 4.70; Al -2.79 6.81 -0.87; C -4.31 3.81 4.68; C 1.43 0.86 7.23; Si -0.55 -3.36 6.59; Ru -1.41 -1.59 -7.13; Si 2.43 -2.52 6.56; C 1.67 5.52 4.73; Ru 1.58 -1.59 -7.13; Si -6.29 -0.39 4.08; C 0.70 -2.10 7.20; Ru -1.40 6.86 -2.86; C 1.12 7.17 2.16; Si 5.64 3.00 4.09; Ru 1.53 6.85 -2.94; Ru -4.42 -3.70 -4.99; Si 2.11 -7.18 1.49; Ru 4.55 -3.69 -4.94; Al 0.08 -5.83 -4.98; Al -2.91 0.52 -7.10; Ru -1.41 2.63 -7.12; C -5.79 -2.10 4.67; Al 3.07 0.51 -7.09; Si -1.83 6.35 4.07; Ru 1.57 2.62 -7.14; C 6.14 1.29 4.67; C -0.81 2.97 7.23; Si 0.41 -6.71 4.08; Al -5.91 -1.60 -4.99; Si 3.40 -5.90 4.07; C -1.31 -6.29 4.74; Al 0.07 -3.70 -7.08; Si -0.83 -7.95 1.51; C -2.30 -2.96 7.23; Ru 1.59 -7.95 -0.72; C 3.66 -1.25 7.18; Si -1.31 4.65 6.59; Al -2.90 -5.83 -5.02; Ru 4.56 4.70 -4.98; Al 3.05 -5.81 -4.98; Al 6.05 2.61 -4.98; Si 1.15 7.18 4.06; Si -5.03 0.86 6.61; Si 3.91 3.40 6.62; C -3.78 2.12 7.20; Al 0.07 -7.95 -2.85; C 2.19 3.83 7.24; Al 0.06 6.83 -5.03; Si -2.34 8.03 1.57; Al -2.91 -3.71 -7.09; Ru -4.41 -1.60 -7.10; Al 3.06 -3.72 -7.06; Al 0.06 4.73 -7.12; Ru 4.52 -1.60 -7.09; C -4.54 -0.85 7.22; Si -3.56 -4.20 6.58; C 4.41 1.70 7.24; Si 5.39 -1.67 6.57; Si -4.30 3.80 6.57; Ru -4.39 2.63 -7.08; Si 1.68 -5.47 6.61; Si 1.67 5.52 6.60; C -0.04 -5.04 7.25; Ru 4.56 2.61 -7.11; C 2.92 -4.20 7.21; Al -2.92 6.84 -4.98; C -0.58 7.61 4.68; Al -2.90 4.73 -7.08; Si -5.79 -2.10 6.57; Al 3.06 4.72 -7.09; Si 6.14 1.27 6.59; Al -5.90 0.51 -7.06; Si -1.31 -6.29 6.62; Ru -1.35 9.13 -0.32; Si -1.56 0.01 9.11; Si 1.42 0.84 9.11; Ru 1.54 -5.83 -7.07; Ru -1.40 -5.83 -7.10; C -3.05 5.07 7.18; C -0.06 5.91 7.22; Al 6.04 0.50 -7.09; Ru -1.40 0.51 -9.23; Si 0.69 -2.08 9.09; Al 0.06 8.97 -2.81; Al 0.10 -1.59 -9.26; Ru 1.59 0.51 -9.26; Ru 1.57 -7.93 -4.93; C -1.05 9.31 2.08; Al 0.09 2.62 -9.23; Si -0.82 2.97 9.12; C 0.92 -8.40 4.71; C -5.30 -3.78 7.20; Al -2.93 -1.57 -9.18; C -3.04 -5.88 7.21; Si 3.65 -1.30 9.08; C -0.30 1.28 9.79; C -1.04 -1.69 9.68; Si -2.30 -2.98 9.14; Al 3.08 -1.61 -9.26; Ru -1.43 6.83 -7.09; C 1.94 -0.82 9.74; Al -2.86 2.62 -9.19; Ru 1.59 6.83 -7.10; Ru 1.55 -3.71 -9.16; Ru -1.43 -3.68 -9.20; Si -0.57 7.60 6.58; Al 3.05 2.61 -9.24; Si -3.78 2.13 9.11; Si 2.20 3.85 9.12; Si -1.07 9.30 4.04; C -3.27 0.43 9.66; Ru -4.40 0.54 -9.20; Si -4.51 -0.86 9.13; Si 1.41 -10.04 1.53; Ru 4.54 0.53 -9.23; Si 4.43 1.64 9.16; Ru -1.42 8.93 -4.95; C 2.66 2.14 9.77; C 2.19 -7.17 7.23; Si 2.96 -4.22 9.11; Si -0.05 -5.06 9.16; Ru 1.59 4.72 -9.24; Ru -1.43 4.78 -9.27; Ru 1.56 -10.07 -2.85; C -2.54 3.40 9.71; C 1.23 -3.76 9.84; C 0.46 4.18 9.75; Al 0.10 -7.95 -7.06; Si 0.93 -8.40 6.59; C -0.80 -8.00 7.23; Si -3.03 5.09 9.06; Ru -4.39 -3.71 -9.20; C -4.05 -2.58 9.74; Si -0.06 5.92 9.14; C 4.92 -0.08 9.73; Al 0.05 -5.81 -9.23; Ru 4.55 -3.74 -9.19; C -1.77 -4.66 9.75; C 4.19 -2.96 9.70; C -2.31 8.02 7.20; Al -5.89 -1.61 -9.20; Si -5.31 -3.78 9.09; Al 2.99 -5.82 -9.11; Al -2.85 -5.82 -9.19; Al 0.13 0.53 -11.23; Si -3.06 -5.87 9.11; Ru 4.57 4.69 -9.19; Al 6.07 2.60 -9.21; Al 0.12 6.84 -9.10; Al 0.06 8.93 -7.10; C 3.43 5.13 9.77; Ru -1.36 -1.57 -11.39; C -6.26 -0.47 9.79; Al -2.90 0.56 -11.26; Ru 1.62 -1.70 -11.43; Al 3.04 0.41 -11.27; C 5.62 2.97 9.80; C -1.79 6.31 9.70; Ru -1.43 2.69 -11.32; Ru 1.10 2.49 11.41; Al -2.98 6.85 -9.14; Al 0.04 -3.74 -11.21; Si 2.20 -7.17 9.14; C 0.47 -6.78 9.71; C 3.46 -5.91 9.68; C 1.17 7.20 9.68; Si -0.82 -7.98 9.11; Al 3.02 -3.70 -11.17; Al -2.93 -3.67 -11.26; Ru -4.34 -1.58 -11.30; Al 0.16 4.72 -11.28; Ru 1.56 -7.95 -9.18; Si -2.31 7.98 9.11; Ru -4.56 2.62 -11.19; Ru 4.69 -1.64 -11.37; Ru 1.57 -10.05 -7.10; C 1.41 -10.11 7.20; Ru 4.52 2.62 -11.44; Al 3.16 4.79 -11.21; Al -3.00 4.62 -11.33; Al -5.91 0.47 -11.19; Al 5.99 0.51 -11.25; Ru 1.53 -5.85 -11.32; Ru -1.47 -5.79 -11.36; Ru -1.42 8.92 -9.26; Ru -1.37 6.72 -11.18; Ru 1.57 6.91 -11.25; C -1.11 9.29 9.74; Si 1.43 -10.12 9.08; Al 0.13 -7.93 -11.17; Al 0.07 8.93 -11.27; Ru 1.58 -10.10 -11.46"}, "run_times": ["relaxations with the learned potential PET-MAD, which propose the guest's sites, 3 runs (128 to 316 atoms): 80 to 1,189 s each on 16 vCPUs (AMD EPYC).", "r²SCAN relaxation, 3 runs (128 to 129 atoms): 104 to 154 s each on 8 vCPUs (AMD EPYC).", "r²SCAN single point, with a search for lower electronic states, in the DFT code, 15 runs (128 to 317 atoms): 37 to 364 s each on one H200.", "r²SCAN single point, with a search for lower electronic states, in the DFT code (129 atoms): 34 s on one H100.", "PBEsol stresses of the perfect crystal, for its lattice, in the DFT code (2 atoms): 5 s on 16 vCPUs (AMD EPYC).", "PBEsol single point, with a search for lower electronic states, in the DFT code, 7 runs (128 to 317 atoms): 20 to 67 s each on one H200.", "RPBE stresses of the perfect crystal, for its lattice, in the DFT code (2 atoms): 5 s on 16 vCPUs (AMD EPYC).", "RPBE single point, with a search for lower electronic states, in the DFT code, 2 runs (128 to 129 atoms): 24 s each on one H100.", "r²SCAN relaxation, 11 runs (316 to 317 atoms): 316 to 552 s each on 16 vCPUs (AMD EPYC, Intel Xeon).", "r²SCAN single point, with a search for lower electronic states, in the DFT code (316 atoms): 1,524 s on 32 vCPUs (Intel Xeon).", "RPBE single point, with a search for lower electronic states, in the DFT code, 5 runs (316 to 317 atoms): 42 to 60 s each on one H200.", "r²SCAN relaxation, 9 runs (316 to 317 atoms): 57 to 88 s each on one H200."]}